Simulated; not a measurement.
{"formula": "YAg2Si2", "space_group": "I4/mmm", "property": "orbital make-up of the electronic states", "method": {"name": "r²SCAN, with Löwdin's projections of the states", "program": "our DFT code", "known_error": "In our tests on 61 crystals, our DFT code and VASP agreed within 0.05 eV on a centre and 1 point on a share nine times in ten, but another choice of orbitals often changes a share by 10 to 60% of itself, and typically moves a centre by 0.1 eV, or by 0.3 for an early metal's d and 0.7 for a metal's p."}, "notes": ["Our DFT code projects the states on free atoms' orbitals, made orthogonal by Löwdin's method, and our own script averages over energy, so counts and shares are approximate.", "A shell's centre is the mean energy of the middle 80% of its filled states, over all its element's atoms, and its marks are the means around their 10% and 90% points. Its count includes its share of the bonds, so a formally empty shell has one too.", "Energies are from the Fermi level, and states are counted down to −12 eV, or −17 for Y 4d and Si 3p. A shell may have gaps between its marks, so its centre is a mean and needn't be a level. Weight in a distant band can pull a mark far out, and the centre too.", "Densities of states are of both spins, and are converged to about 5%, except beside narrow peaks and in dips. Those at the Fermi level are averaged over about 0.1 eV, so beside a steep edge they take in its tail.", "The rest of the states lies in shells that aren't named, such as most elements' outer s, or in no orbital, as between the atoms. Most metals' empty p shells aren't projected on, so their neighbours' counts and shares take in part of that weight.", "The d shell of Y is wide enough to take in part of the neighbours' states, so its weight in the filled states and at the Fermi level can be too high."], "structure": {"cell": {"a": 4.131, "c": 10.765}, "sites": [["Y", "2a", 0, 0, 0], ["Ag", "4d", 0, 0.5, 0.25], ["Si", "4e", 0, 0, 0.394]], "relaxed_in": "r²SCAN", "starting_structure": "a calculated one from the Materials Cloud three-dimensional crystals database, as copied in the data set Massive Atomic Diversity"}, "values": {"filled_shells": {"Y 4d": {"electrons_per_atom": 2.2, "centre_eV": -2.82, "lower_mark_eV": -8.0, "upper_mark_eV": -0.5}, "Ag 4d": {"electrons_per_atom": 9.7, "centre_eV": -5.86, "lower_mark_eV": -7.0, "upper_mark_eV": -4.3}, "Si 3p": {"electrons_per_atom": 3.3, "centre_eV": -3.69, "lower_mark_eV": -7.3, "upper_mark_eV": -1.1}}, "states_at_the_fermi_level_per_eV_per_atom": 0.19, "mean_states_per_eV_per_atom_in_ranges_from_the_fermi_level": {"−1.5 to 0 eV": 0.29, "−0.3 to 0 eV": 0.21, "0 to 0.3 eV": 0.19, "0 to 1.5 eV": 0.29}, "shares_at_the_fermi_level_percent": {"Y 4d": 40, "Si 3p": 39, "Ag 4d": 9, "the rest": 13}, "states_at_the_fermi_level_per_eV_per_atom_of_its_element": {"Y 4d": 0.38, "Ag 4d": 0.042, "Si 3p": 0.19}}, "ground_state": {"method": "r²SCAN", "program": "our DFT code", "energy_above_hull_meV_per_atom": 0, "magnetic_order": "none"}, "notes_on_the_results": {"notes": ["Within 1.5 eV of the Fermi level the density of states, per eV and atom and averaged over about 0.1 eV, is highest (0.49) at the lower end of that range. Within 1.5 eV of the Fermi level it is lowest (0.19) at +0.15 eV."]}, "run_times": {"this_property": ["Our DFT code, r²SCAN single point with density of states (5 atoms, 9×9×9 k-mesh, 17×17×17 k-mesh for the density of states): 14 s on 4 vCPUs (AMD EPYC)."]}}